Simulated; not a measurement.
{"formula": "TlGaCl4", "space_group": "P2_1/m", "property": "Bader charges", "method": {"name": "r²SCAN+rVV10, with Bader's analysis of the density", "program": "our DFT code", "known_error": "In our tests on over 100 crystals, our DFT code's and VASP's mean charges of an element differed by 0.01 e in the median, and by about 0.3 e at most, in perchlorates, where our DFT code's match a calculation with all the electrons."}, "notes": ["A Bader charge is not an oxidation state: in a salt it's usually smaller, and in an alloy it also counts how the atoms share the space.", "Our own script averages the atoms' charges, and gives any maximum of the density on a bond between two like atoms of a non-metal or metalloid to those atoms.", "The values leave out spin–orbit coupling.", "The remaining notes are on the crystal's structure and ground state.", "Without spin–orbit coupling, the gap in r²SCAN+rVV10 of a halide of Tl or Pb is typically about 10% too narrow.", "With spin–orbit coupling a gap in r²SCAN+rVV10 is usually too narrow, so it needn't be nearer the real one than the gap without."], "caution": "The crystal's structure or ground state is in some doubt; see the notes after the results.", "values": {"mean_charges_e": {"Tl": 0.8, "Ga": 1.65, "Cl": -0.61}, "mean_basin_volumes_Å3": {"Tl": 31.1, "Ga": 10.9, "Cl": 32.8}}, "structure": {"cell": {"a": 6.271, "b": 9.35, "c": 6.314, "beta": 98.69}, "sites": [["Tl", "2e", 0.0822, 0.25, 0.2139], ["Ga", "2e", 0.5795, 0.25, 0.7169], ["Cl", "2e", 0.2338, 0.25, 0.7364], ["Cl", "2e", 0.6124, 0.25, 0.3776], ["Cl", "4f", 0.2629, 0.5636, 0.1203]], "relaxed_in": "r²SCAN+rVV10", "starting_structure": "a calculated one from the Open Quantum Materials Database"}, "ground_state": {"method": "r²SCAN+rVV10", "program": "our DFT code", "energy_above_hull_meV_per_atom": 16, "magnetic_order": "none"}, "notes_on_the_results": {"notes": ["The basins leave out 5% of the cell, where the density is under 0.001 electrons per bohr³.", "The remaining notes are on the crystal's structure and ground state.", "The crystal lies 16 meV per atom above another structure of this formula, one from the Materials Project in space group Pnma."]}, "run_times": {"this_property": ["Our DFT code, r²SCAN+rVV10 single point with Bader charges (12 atoms, 100 k-points): 14 s on 16 vCPUs (Intel Xeon)."]}}